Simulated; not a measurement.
{"formula": "Sr3AlAs3", "space_group": "Cmce", "property": "point defect", "of": {"defect": "interstitial H"}, "method": {"name": "DD-RSH-CAM supercell at one k-point, with the atoms held where r²SCAN+rVV10 left them after a search in PBEsol, and corrected for its size", "program": "VASP 6.6.1, with our DFT code for the band gap and the permittivities, and pydefect 0.10.1 for the correction", "known_error": "Hydrogen's levels were 0.13 eV from measured ones on average in eight semiconductors."}, "notes": ["Charges from +1 to −1 were calculated, in a supercell of 56 atoms whose images lie 10.1 Å apart. There, at one mean-value k-point, away from Γ, VASP relaxed twelve defect structures with PBEsol, and then, with r²SCAN+rVV10, the best at each charge that the defect held. A relaxation stops, often at its first step in the second functional, once it is predicted to gain under 4 meV more in the first or 8 meV in the second, and that gain is counted. One that runs out of steps may have up to 50 meV left. The size correction (after Kumagai and Oba) uses a static permittivity of 14.7 to 16.5 by axis.", "VASP then ran DD-RSH-CAM on four of the defect's structures and on the perfect cell, with the atoms held. Those are the states that were stable in r²SCAN or might become so, and the hybrid hasn't tested any other charge. The valence-band top is the perfect cell's highest level, moved by r²SCAN's step from its k-point to the true top, and the gap of 1.7 eV is DD-RSH-CAM's by our DFT code. DD-RSH-CAM's share of exact exchange falls from 100% at short range to 13% at long range, which is the inverse of the crystal's electronic permittivity, and is half way between at 0.4 Å.", "Only its likeliest places were calculated, so a lower one may have been missed. Only the nearest neighbours are listed, so longer bonds may be left out.", "The remaining notes are on the crystal's structure and ground state.", "The gap in r²SCAN+rVV10 is typically 20 to 30% too narrow, by our tests."], "caution": "The crystal's structure or ground state is in some doubt; see the notes after the results.", "values": {"host_band_gap_eV": 1.74, "stable_charges": [1, -1], "transition_levels": [{"charges": "+1/-1", "above_valence_band_eV": 1.23, "below_conduction_band_eV": 0.5}]}, "structure": {"cell": {"a": 19.129, "b": 6.564, "c": 12.688}, "sites": [["Sr", "8f", 0, 0.174, 0.1512], ["Sr", "16g", 0.1769, 0.1877, 0.8687], ["Al", "8d", 0.4153, 0, 0], ["As", "8f", 0, 0.2096, 0.3976], ["As", "16g", 0.1586, 0.2042, 0.6201]], "relaxed_in": "r²SCAN+rVV10", "starting_structure": "a measured one from the Crystallography Open Database"}, "ground_state": {"method": "r²SCAN+rVV10", "program": "our DFT code", "energy_above_hull_meV_per_atom": 0, "magnetic_order": "none"}, "notes_on_the_results": {"notes": ["As the Fermi level rises through the gap, the defect's charge goes from +1 to −1. (+1/−1) lies 1.23 eV above the valence-band top and 0.50 eV below the conduction-band bottom. It takes more than one electron at once (negative U), and there the charge 0 lies 0.47 eV higher by a hydrogen-like estimate.", "Counting from the valence-band top, the study from r²SCAN+rVV10's energies, in HSE06's gap of 1.6 eV, has (+1/−1) at 1.03 eV. That puts (+1/−1) 0.55 eV below HSE06's conduction-band bottom.", "At a charge of +1, it has 1 As at 1.56 Å. At a charge of −1, it has 4 Sr at 2.47 to 2.55 Å and 3 As at 2.98 to 3.02 Å.", "The remaining notes are on the crystal's structure and ground state.", "Learned potentials relaxed some other structures of this formula and put them higher, and DFT didn't calculate them, so one may still be lower."]}, "run_times": {"this_property": ["Our DFT code, r²SCAN DFPT permittivity and Born charges with their ground state (28 atoms, 45 k-points, further k-points of its own for the field's response): 3.3 min on 16 vCPUs (AMD EPYC).", "Our DFT code, RPA@r²SCAN dielectric matrix at one q-point with its ground state (28 atoms, 3 k-points, 3,323 empty bands, 100 eV screening cutoff): 9.1 min on 16 vCPUs (Intel Xeon).", "Our DFT code, DD-RSH-CAM single point (28 atoms, 12 k-points): 3.2 min on 32 vCPUs (AMD EPYC).", "Our DFT code, r²SCAN single point (28 atoms, 12 k-points): 18 s on 4 vCPUs (AMD EPYC).", "Our DFT code, r²SCAN single point (28 atoms, 48 k-points): 16 s on 16 vCPUs (AMD EPYC).", "Our DFT code, r²SCAN single point with band energies (28 atoms, 12 k-points, bands at 31 k-points): 17 s on 16 vCPUs (AMD EPYC).", "Our DFT code, r²SCAN single point with band energies (28 atoms, 12 k-points, bands at 4 k-points): 22 s on 4 vCPUs (AMD EPYC).", "Our DFT code, HSE06 single point (28 atoms, 12 k-points): 2.5 min on 32 vCPUs (AMD EPYC).", "Our DFT code, r²SCAN single point with band energies (28 atoms, 45 k-points, bands at 4 k-points): 46 s on 4 vCPUs (Intel Xeon 6975P-C).", "Our DFT code, r²SCAN DFPT Γ-point phonons, permittivity and Born charges with their ground state (28 atoms, 45 k-points, further k-points of its own for the field's response): 18 min on 16 vCPUs (AMD EPYC).", "pydefect, finite-size charge corrections, 19 runs: 2 to 4 s each on 4 vCPUs, summing to 47 s.", "Its runs, timed or not, include those on the perfect crystal, and the semilocal search for the defect's structures."]}}